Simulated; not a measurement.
{"material": "amorphous Fe₆₇B₂₁Co₁₂", "nominal_atomic_percent": {"B": 21.0, "Co": 12.0, "Fe": 67.0}, "how_its_cells_were_made": "The learned potential PET-OMat-S 1.0 cooled 4 melts of about 100 atoms (starting temperature 2500 to 2700 K) at 70 to 75 K/ps, with its pressure corrected to DFT's, to 45% of their starting temperature, and then to 300 K in a few ps. VASP, in r²SCAN at one k-point, with collinear spin from a ferromagnetic start, then relaxed each glass's atoms and volume at 0 K. So fast a quench leaves more disorder than a real glass has, and the composition may really crystallise or unmix.", "cell": "Number 4 of 4. One cell's values scatter about the glass's.", "atoms_in_the_cell": {"B": 22, "Co": 12, "Fe": 69}, "structure": {"method": "A learned potential's quench, relaxed in r²SCAN by VASP.", "cubic_cell_side_angstrom": 10.229, "positions_angstrom": {"B": [[6.36, 1.78, 3.24], [7.73, 7.55, 3.48], [4.74, 7.61, 0.42], [7.21, 0.25, 9.58], [1.65, 1.96, 7.71], [1.89, 9.87, 10.18], [8.58, 4.22, 2.63], [1.47, 3.78, 2.38], [6.11, 4.42, 5.7], [0.74, 9.0, 6.34], [3.37, 7.11, 4.04], [3.57, 9.37, 7.62], [5.51, 0.54, 4.17], [4.22, 4.22, 6.06], [8.34, 4.1, 8.68], [8.9, 0.01, 9.0], [6.52, 7.18, 0.67], [2.75, 0.15, 2.82], [5.82, 1.59, 6.65], [3.76, 6.3, 9.84], [8.19, 6.99, 8.15], [4.62, 0.77, 0.24]], "Co": [[8.67, 0.21, 0.96], [9.75, 0.96, 3.52], [7.89, 5.85, 9.91], [10.17, 0.6, 7.32], [4.92, 7.58, 5.29], [9.08, 2.22, 5.54], [10.17, 4.95, 1.64], [8.6, 4.57, 5.73], [3.41, 1.05, 4.69], [7.24, 3.76, 4.13], [8.11, 3.75, 0.7], [3.56, 3.66, 2.36]], "Fe": [[1.1, 6.97, 7.0], [5.14, 5.86, 6.71], [1.7, 8.88, 8.34], [4.32, 9.22, 3.69], [7.69, 8.48, 9.45], [1.85, 5.61, 3.36], [9.43, 8.56, 7.75], [4.95, 10.06, 6.25], [3.62, 9.38, 1.15], [1.16, 2.18, 5.57], [4.16, 4.61, 8.5], [10.21, 4.11, 9.7], [5.72, 7.53, 2.68], [5.2, 9.34, 8.88], [6.87, 8.87, 4.91], [5.9, 3.54, 2.17], [0.56, 7.17, 1.82], [6.61, 8.01, 7.09], [2.15, 3.09, 9.31], [2.75, 3.67, 4.63], [5.69, 1.55, 8.71], [7.17, 1.17, 5.1], [0.9, 7.45, 4.66], [6.53, 1.6, 0.85], [5.17, 2.66, 4.88], [0.57, 1.17, 9.53], [2.2, 8.36, 2.92], [9.62, 5.51, 7.74], [1.3, 10.01, 4.47], [2.56, 1.44, 0.95], [2.28, 7.73, 0.11], [2.94, 5.96, 5.74], [2.35, 4.88, 0.72], [7.42, 0.24, 7.4], [7.18, 2.99, 7.08], [4.36, 2.9, 0.17], [10.21, 9.02, 10.08], [3.82, 2.36, 7.05], [5.24, 5.37, 0.8], [6.35, 3.86, 9.38], [3.75, 7.35, 7.91], [9.48, 8.7, 3.34], [7.23, 5.41, 7.39], [4.53, 1.26, 2.37], [1.79, 1.91, 3.17], [3.18, 0.76, 8.9], [0.08, 2.38, 1.35], [8.33, 7.86, 1.47], [3.53, 6.66, 1.94], [8.19, 2.2, 2.52], [5.83, 6.69, 9.0], [9.97, 3.05, 7.56], [2.29, 0.36, 6.65], [9.1, 9.8, 5.47], [10.1, 6.73, 9.74], [2.8, 8.48, 5.82], [0.9, 10.09, 1.8], [8.86, 7.21, 5.85], [1.99, 4.08, 7.14], [4.78, 5.26, 3.92], [6.87, 6.25, 4.84], [7.28, 5.73, 2.21], [6.07, 9.37, 0.89], [8.36, 2.06, 9.26], [1.95, 5.8, 8.8], [9.27, 6.04, 3.64], [7.3, 9.99, 2.89], [0.57, 5.07, 5.49], [10.14, 3.5, 3.77]]}}, "density": {"method": "The volume that VASP's r²SCAN gave after the learned potential's quench.", "known_error": "Against 31 measured amorphous metals it was 3% high on average, and its root-mean-square error in a change was 9%.", "g_per_cm3": 7.44}}